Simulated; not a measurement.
{"formula": "Sr2AgBiO6", "space_group": "P2_1/c", "property": "phonon spectrum", "method": {"name": "harmonic phonons by finite displacements in r²SCAN", "program": "The DFT code for the forces and phonopy 4.13 for the interpolation, with our own scripts for the force constants and sums", "known_error": "In our tests of r²SCAN on insulators without moments, the highest optical frequency at Γ, without any longitudinal shift, was typically 1.3% from the measured one (91 crystals) and the entropy at 298 K 1.2% (62), with nine in ten within about 6 and 4%, but one soft polar mode was 30% too low."}, "notes": ["The force constants are from frozen waves at 8 distinct wavevectors, on a superlattice that is at least 10 Å across.", "The LO–TO splitting is from Born charges and ε∞ found by perturbation theory with r²SCAN.", "The optical frequencies at Γ are without the shift of the longitudinal modes.", "The sums over the modes are given whether or not the crystal survives to each temperature, and leave out anharmonicity and thermal expansion.", "An instability between the calculated wavevectors could be missed, as could a weak one to a uniform strain.", "The Debye temperature is that of a Debye spectrum with the same mean frequency, and can lie far from the usual one, which rests on the sound waves.", "The dispersion's lines are in the reciprocal axes of the conventional cell, and run from Γ up to the wave that doubles the primitive cell. A point with * is interpolated, which is least sure for the lowest branches, and can make a real mode imaginary. At ζ = 0 the longitudinal modes have their shift for that direction.", "Wavevectors q are in the reciprocal axes of the conventional cell.", "The vibrations are calculated without spin–orbit coupling, which can shift them with such heavy atoms.", "The remaining notes are on the crystal's structure and ground state.", "In our tests on oxides and fluorides of Cu or Ag that is beyond divalent, the gap in r²SCAN was typically 45 to 65% narrower than HSE06's, which may itself be too wide."], "values": {"has_imaginary_modes": false, "highest_frequency_cm-1": 669, "optical_frequencies_at_gamma_cm-1": [62, 64, 78, 102, 111, 114, 124, 124, 132, 132, 133, 137, 144, 145, 146, 160, 162, 181, 183, 186, 188, 202, 210, 211, 218, 220, 244, 266, 275, 286, 289, 292, 293, 303, 309, 309, 338, 360, 365, 379, 381, 402, 413, 419, 442, 526, 557, 564, 566, 571, 574, 576, 580, 614, 620, 629, 631], "highest_longitudinal_frequency_at_gamma_cm-1": 658, "frequencies_at_zone_boundary_cm-1": {"q = (1/2, 0, 0)": [34, 47, 72, 77, 85, 85, 87, 98, 101, 118, 119, 131, 132, 134, 139, 141, 142, 155, 159, 165, 165, 176, 182, 190, 192, 202, 213, 229, 240, 250, 270, 275, 282, 290, 307, 308, 319, 323, 327, 333, 340, 381, 395, 406, 413, 419, 425, 442, 499, 540, 548, 560, 562, 576, 577, 584, 620, 631, 660, 669], "q = (0, 0, 1/2)": [37, 37, 44, 44, 59, 59, 98, 98, 123, 123, 129, 129, 131, 131, 140, 140, 153, 153, 169, 169, 182, 182, 191, 191, 198, 198, 219, 219, 236, 236, 271, 271, 289, 289, 292, 292, 301, 301, 330, 330, 362, 362, 384, 384, 407, 407, 446, 446, 543, 543, 566, 566, 576, 576, 596, 596, 617, 617, 630, 630], "q = (0, 1/2, 1/2)": [55, 55, 68, 68, 83, 83, 107, 107, 108, 108, 125, 125, 129, 129, 134, 134, 161, 161, 168, 168, 169, 169, 195, 195, 220, 220, 232, 232, 256, 256, 278, 278, 287, 287, 290, 290, 323, 323, 344, 344, 345, 345, 391, 391, 395, 395, 427, 427, 526, 526, 553, 553, 581, 581, 592, 592, 618, 618, 658, 658], "q = (1/2, 0, 1/2)": [58, 58, 65, 65, 78, 78, 96, 96, 115, 115, 124, 124, 135, 135, 138, 138, 149, 149, 157, 157, 167, 167, 189, 189, 200, 200, 217, 217, 248, 248, 275, 275, 283, 283, 304, 304, 325, 325, 333, 333, 367, 367, 390, 390, 412, 412, 440, 440, 514, 514, 561, 561, 572, 572, 577, 577, 625, 625, 665, 665], "q = (0, 1/2, 0)": [61, 61, 73, 73, 82, 82, 93, 93, 110, 110, 123, 123, 136, 136, 142, 142, 155, 155, 161, 161, 174, 174, 194, 194, 220, 220, 235, 235, 258, 258, 274, 274, 286, 286, 298, 298, 315, 315, 341, 341, 352, 352, 383, 383, 397, 397, 431, 431, 524, 524, 555, 555, 580, 580, 595, 595, 615, 615, 658, 658], "q = (1/2, 1/2, 1/2)": [67, 67, 72, 72, 83, 83, 88, 88, 104, 104, 114, 114, 120, 120, 129, 129, 138, 138, 161, 161, 190, 190, 206, 206, 214, 214, 236, 236, 246, 246, 260, 260, 297, 297, 300, 300, 316, 316, 340, 340, 363, 363, 383, 383, 407, 407, 425, 425, 519, 519, 553, 553, 579, 579, 613, 613, 616, 616, 628, 628], "q = (1/2, 1/2, 0)": [71, 71, 83, 83, 88, 88, 89, 89, 92, 92, 106, 106, 116, 116, 134, 134, 140, 140, 163, 163, 198, 198, 206, 206, 208, 208, 235, 235, 247, 247, 260, 260, 290, 290, 309, 309, 320, 320, 325, 325, 377, 377, 381, 381, 404, 404, 425, 425, 519, 519, 552, 552, 579, 579, 610, 610, 618, 618, 628, 628]}, "dispersion_cm-1": {"(ζ, 0, 0)": {"ζ = 0": [0, 0, 0, 62, 64, 78, 102, 111, 114, 124, 124, 132, 133, 133, 137, 144, 145, 146, 160, 163, 181, 183, 186, 188, 202, 211, 217, 218, 220, 256, 266, 275, 286, 289, 292, 303, 307, 309, 338, 340, 360, 365, 379, 381, 402, 413, 428, 442, 526, 564, 566, 571, 574, 575, 580, 589, 619, 629, 631, 656], "ζ = 1/4*": [24, 34, 52, 64, 83, 86, 97, 101, 109, 117, 120, 126, 130, 134, 135, 139, 143, 146, 162, 168, 176, 182, 187, 196, 200, 202, 210, 214, 236, 251, 279, 282, 282, 284, 294, 299, 314, 329, 331, 337, 353, 363, 388, 391, 410, 410, 433, 451, 514, 538, 561, 564, 565, 575, 578, 587, 623, 628, 647, 664], "ζ = 1/2": [34, 47, 72, 77, 85, 85, 87, 98, 101, 118, 119, 131, 132, 134, 139, 141, 142, 155, 159, 165, 165, 176, 182, 190, 192, 202, 213, 229, 240, 250, 270, 275, 282, 290, 307, 308, 319, 323, 327, 333, 340, 381, 395, 406, 413, 419, 425, 442, 499, 540, 548, 560, 562, 576, 577, 584, 620, 631, 660, 669]}, "(0, ζ, 0)": {"ζ = 0": [0, 0, 0, 63, 64, 78, 102, 111, 118, 124, 126, 132, 132, 133, 137, 144, 145, 146, 160, 162, 181, 183, 186, 189, 202, 210, 218, 220, 244, 258, 266, 275, 286, 292, 293, 295, 309, 309, 338, 344, 360, 365, 380, 381, 402, 413, 419, 444, 526, 557, 564, 566, 571, 576, 578, 614, 615, 629, 631, 655], "ζ = 1/4*": [33, 48, 58, 68, 77, 81, 95, 101, 115, 116, 121, 128, 129, 132, 139, 143, 143, 150, 157, 165, 183, 191, 191, 199, 203, 209, 224, 231, 248, 260, 271, 275, 288, 292, 294, 297, 307, 313, 341, 345, 349, 359, 381, 386, 400, 402, 425, 439, 524, 538, 552, 567, 573, 575, 597, 606, 611, 626, 642, 659], "ζ = 1/2": [61, 61, 73, 73, 82, 82, 93, 93, 110, 110, 123, 123, 136, 136, 142, 142, 155, 155, 161, 161, 174, 174, 194, 194, 220, 220, 235, 235, 258, 258, 274, 274, 286, 286, 298, 298, 315, 315, 341, 341, 352, 352, 383, 383, 397, 397, 431, 431, 524, 524, 555, 555, 580, 580, 595, 595, 615, 615, 658, 658]}, "(0, 0, ζ)": {"ζ = 0": [0, 0, 0, 62, 64, 78, 102, 111, 114, 124, 124, 132, 132, 133, 137, 144, 145, 146, 160, 178, 181, 183, 186, 188, 202, 211, 218, 220, 222, 244, 266, 275, 286, 289, 292, 299, 303, 309, 309, 338, 360, 365, 379, 389, 402, 413, 442, 449, 526, 564, 566, 571, 574, 576, 580, 602, 615, 619, 629, 631], "ζ = 1/4*": [21, 21, 29, 56, 57, 86, 86, 109, 116, 125, 125, 131, 132, 134, 139, 142, 148, 153, 157, 177, 181, 183, 188, 190, 200, 203, 220, 221, 227, 242, 268, 274, 286, 290, 292, 296, 301, 302, 320, 336, 360, 364, 380, 387, 404, 411, 443, 448, 530, 558, 566, 566, 575, 576, 588, 601, 615, 618, 629, 631], "ζ = 1/2": [37, 37, 44, 44, 59, 59, 98, 98, 123, 123, 129, 129, 131, 131, 140, 140, 153, 153, 169, 169, 182, 182, 191, 191, 198, 198, 219, 219, 236, 236, 271, 271, 289, 289, 292, 292, 301, 301, 330, 330, 362, 362, 384, 384, 407, 407, 446, 446, 543, 543, 566, 566, 576, 576, 596, 596, 617, 617, 630, 630]}}, "density_of_states": {"bin_width_cm-1": 40, "percent_of_modes": [1, 7, 11, 13, 8, 8, 6, 8, 6, 5, 6, 1, 1, 4, 7, 5, 3]}, "mean_frequency_cm-1": 292, "mean_frequency_by_element_cm-1": {"Ag": 200, "Sr": 135, "Bi": 151, "O": 384}, "debye_temperature_of_the_mean_frequency_K": 561, "widest_gap_cm-1": 43, "branch_groups": [{"branches": 48, "range_cm-1": [0, 456], "kinetic_energy_percent": {"O": 51, "Sr": 25, "Bi": 12, "Ag": 12}}, {"branches": 12, "range_cm-1": [499, 669], "kinetic_energy_percent": {"O": 94}}], "zero_point_energy_meV_per_atom": 54.4, "vibrational_free_energy_meV_per_atom": {"50 K": 54, "100 K": 52, "200 K": 39, "298 K": 18, "600 K": -85, "1000 K": -278}, "vibrational_entropy_J_per_K_mol_atoms": {"50 K": 2.3, "100 K": 7.2, "200 K": 16.8, "298 K": 24.3, "600 K": 40.0, "1000 K": 52.3}, "isochoric_heat_capacity_J_per_K_mol_atoms": {"50 K": 4.4, "100 K": 10.2, "200 K": 17.3, "298 K": 20.5, "600 K": 23.6, "1000 K": 24.5}, "isochoric_specific_heat_at_298_K_J_per_g_K": 0.349, "mean_on_site_force_constant_N_per_m": {"Ag": 372, "Sr": 114, "Bi": 436, "O": 163}, "rms_displacement_along_one_axis_at_298_K_Å": {"Ag": 0.076, "Sr": 0.096, "Bi": 0.073, "O": 0.102}, "rms_displacement_along_one_axis_at_0_K_Å": {"Ag": 0.034, "Sr": 0.042, "Bi": 0.028, "O": 0.06}, "rms_displacement_by_axis_at_298_K_Å": {"Ag": {"a": 0.072, "b": 0.062, "c": 0.088}, "Sr": {"a": 0.092, "b": 0.094, "c": 0.102}, "Bi": {"a": 0.075, "b": 0.066, "c": 0.079}, "O": {"a": 0.102, "b": 0.1, "c": 0.108}}}, "structure": {"cell": {"a": 5.346, "b": 5.633, "c": 11.174, "beta": 117.14}, "sites": [["Ag", "2a", 0, 0, 0], ["Sr", "4e", 0.2864, 0.0354, 0.7541], ["Bi", "2d", 0.5, 0, 0.5], ["O", "4e", 0.2113, 0.0169, 0.3025], ["O", "4e", 0.2755, 0.7334, 0.0696], ["O", "4e", 0.3344, 0.2161, 0.0719]], "relaxed_in": "r²SCAN", "starting_structure": "a calculated one from the Alexandria database"}, "ground_state": {"method": "r²SCAN", "program": "dft", "energy_above_hull_meV_per_atom": 46, "magnetic_order": "none"}, "notes_on_the_results": {"notes": ["The zone's boundary is listed only where a wave doubles the cell. The softest mode there has 47% of its kinetic energy on Bi, 34% on Sr and 19% on O, and moves the atoms mostly along c."]}, "run_times": {"this_property": ["r²SCAN single point, 146 runs: from 14 s (20 atoms, 96 k-points) to 1.7 min (40 atoms, 48 k-points) on 16 vCPUs, summing to 2.0 h.", "r²SCAN DFPT permittivity and Born charges with their ground state (20 atoms, 48 k-points, further k-points of its own for the field's response): 45 s on 16 vCPUs (Intel Xeon).", "phonopy, phonon spectrum and thermal properties from given force constants (20 atoms): 5 s on 4 vCPUs (AMD EPYC).", "phonopy, phonon density of states from given force constants (20 atoms): 4 s on 4 vCPUs (AMD EPYC).", "phonopy, phonon dispersion from given force constants (20 atoms): 2 s on 4 vCPUs (AMD EPYC).", "Together these used 32 vCPU-hours."]}}